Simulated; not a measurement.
{"material": "amorphous SiO₂/largely crystalline HfO₂ with an oxide layer of 75% P and 25% Zr", "family": "dipole layers between amorphous silica and largely crystalline hafnia", "design": {"dopant": "Zr", "codopant": "P", "share": 75}, "added_cations_1e14_per_cm2": {"P": 5.44, "Zr": 1.81}, "method": "Learned potentials made this structure. NEP89 quenched the two films, and PET-MAD relaxed them, and then, with every mass set to 25 u, melted the middle of the stack at 5000 K, held it at 3200 K for 4.5 ps, cooled it to 1400 K in 9 ps and then to 100 K, and relaxed it. r²SCAN at 500 eV (PAW, Γ point, dipole correction) then relaxed it for up to 12 steps, towards 0.12 eV/Å. Atoms tagged 0 stayed where the potentials put them, and those tagged 2 moved as one body. The undoped stacks' and crystalline oxides' values were calculated beforehand in the DFT code, with the same PAW files. A threshold shift is the vacuum step of a blank, which is the same stack with a layer of HfO₂, less this stack's. In trials with P alone, no chain of bonds joined the silica to the hafnia in 3 of 16 cells. The shift of such a cell is that of two separate faces with the oxide between them, and not of a bonded gate stack.", "check_against_measurements": "This method missed its check: for six elements, differences between mean shifts were 0.32 V off, where 0.25 was allowed and predicting no change gives 0.44. That supports a large change's direction, and not its size. The other quantities are unchecked. No measured shift was compared for P. No measured shift was compared for Zr.", "limits": "There is no silicon channel, gate metal or fixed charge, and the layer was put at the interface by hand. The potentials have no explicit long-range electrostatics. PET-MAD's energies favour large dipoles more than r²SCAN's do, so it probably exaggerates differences between layers. The slab's free faces can set its gap. The melt's height is fixed by an assumed volume for each oxide, which the added thickness mostly repeats.", "note": "This is one small glass. Its step scatters from glass to glass by 0.6 to 1.2 V, depending on the layer, so only the mean of many is a prediction. A state's shares are as the DFT code divides it among the atoms, and another division would give other shares.", "zero_of_the_shifts": "The blank only adds HfO₂ to HfO₂, which should shift nothing, yet its vacuum step lies 0.26 ± 0.05 V from that of the stack with no layer, for an unknown cause. So the zero of these shifts is unsure by about that much, and those from the blank were mostly more negative than the measured ones.", "threshold_shift_of_all_cells_V": {"mean": -0.471, "standard_error": 0.108, "cells": 128, "mean_from_the_stack_with_no_layer": -0.206}, "r2SCAN": {"vacuum_step_hafnia_less_silica_eV": -2.014, "slab_gap_eV": 4.17, "highest_filled_state_shares": {"O": 0.96, "Si": 0.02, "Hf": 0.0, "Zr": 0.0, "P": 0.01}, "lowest_empty_state_shares": {"O": 0.4, "Si": 0.0, "Hf": 0.6, "Zr": 0.0, "P": 0.0}, "threshold_shift_V": 0.514, "largest_force_left_eV_per_angstrom": 0.089, "dopants": {"P": {"effective_coordination_number": 3.96, "oxygen_bond_angstrom": 1.537, "share_of_its_oxygens_on_Si": 0.08, "share_of_its_oxygens_on_Hf": 0.79}, "Zr": {"effective_coordination_number": 4.04, "oxygen_bond_angstrom": 2.012, "share_of_its_oxygens_on_Si": 0.25, "share_of_its_oxygens_on_Hf": 0.38}}, "Si_O_Si_bridges": 43, "oxygens_on_one_Si": 10, "O_O_bonds": 0}, "structure_from_the_learned_potentials": {"cell_angstrom": [10.5, 10.5, 30.0], "elements": "O Si O O O O Si O O O Si O O O Si O O Si O Si O Si O O O Si O Si Si O Si Si O O O O Si O O O O O Si O O O O O Si Si Si Si O O O O O O O O Si O O Si Si Si O O Si O Si O O Hf O Hf Hf Hf Hf O Hf O Hf Hf O O Hf O Hf O Hf O Hf O O Hf O O O Hf O Hf O O O O O O O O O O Hf O O O O O O O O O O O Hf Hf Hf O Hf O O Hf O O O O Hf O Hf O Hf O O O O O O Zr P O P O O O O O O O O O O O Zr P P P O O O O P", "tags": "010100001001101001000101011101000010001111011110110101011011111010010011112211221221121212112222111112212221122121222111122212211112121112222121111111111111111111111111111", "positions_angstrom": [[2.121, 7.28, 5.164], [6.432, 8.624, 9.872], [10.264, 1.556, 7.899], [5.9, 2.531, 12.274], [2.691, 8.242, 7.654], [8.355, 8.876, 6.719], [4.831, 10.38, 6.048], [0.05, 10.174, 5.938], [2.487, 0.805, 15.13], [6.27, 8.581, 8.287], [0.687, 0.964, 6.676], [3.47, 8.918, 11.343], [1.428, 2.464, 9.817], [10.127, 7.461, 5.535], [3.242, 8.155, 12.766], [0.096, 8.623, 7.951], [5.405, 4.219, 6.314], [5.102, 5.881, 10.08], [1.073, 3.748, 7.504], [0.381, 2.865, 8.658], [3.674, 9.359, 5.47], [8.933, 4.737, 10.42], [3.021, 3.514, 5.641], [8.129, 3.806, 11.507], [0.8, 4.905, 5.18], [6.659, 3.793, 15.114], [5.906, 2.422, 15.353], [4.337, 2.241, 12.56], [0.868, 6.426, 5.748], [5.694, 4.866, 11.182], [1.425, 3.586, 5.929], [3.498, 0.993, 8.271], [4.831, 1.484, 5.574], [4.603, 10.494, 7.64], [5.768, 9.954, 10.502], [6.742, 6.724, 6.557], [9.913, 8.779, 6.489], [4.023, 2.496, 7.873], [3.449, 0.608, 9.823], [1.408, 4.754, 11.065], [1.13, 2.548, 12.478], [7.792, 5.787, 9.833], [6.857, 8.356, 6.801], [3.514, 5.862, 10.219], [2.316, 6.866, 12.348], [9.724, 3.796, 9.381], [8.002, 8.398, 10.304], [1.055, 6.288, 7.367], [2.103, 6.209, 10.877], [8.241, 6.937, 10.992], [1.317, 7.613, 8.257], [1.82, 9.792, 15.069], [0.813, 2.128, 5.526], [2.29, 9.078, 13.692], [2.126, 0.716, 7.418], [4.196, 0.652, 12.321], [3.46, 3.05, 11.441], [6.137, 9.443, 5.805], [6.615, 4.524, 13.66], [1.364, 7.208, 9.818], [4.243, 10.276, 10.969], [9.642, 6.054, 11.2], [5.963, 4.99, 16.053], [5.452, 5.758, 6.927], [6.63, 3.958, 12.112], [3.242, 7.932, 6.136], [4.287, 6.706, 6.321], [5.601, 7.366, 10.443], [4.372, 2.923, 6.33], [5.309, 5.519, 8.534], [1.87, 3.209, 11.197], [0.235, 9.965, 15.182], [1.805, 1.702, 19.941], [9.143, 7.516, 20.721], [2.555, 3.394, 22.815], [4.305, 4.808, 23.3], [3.47, 7.893, 17.625], [9.488, 3.893, 20.712], [4.305, 10.055, 23.314], [6.059, 5.92, 23.02], [6.12, 9.224, 20.506], [9.554, 3.39, 22.819], [0.805, 4.806, 23.3], [2.375, 8.827, 20.756], [9.723, 5.748, 19.66], [2.554, 0.668, 23.018], [9.67, 0.147, 20.086], [4.304, 8.682, 24.786], [4.259, 1.723, 16.233], [7.801, 3.433, 24.773], [8.786, 9.956, 15.693], [8.064, 6.35, 15.104], [9.556, 2.14, 24.402], [2.554, 8.642, 22.831], [4.301, 3.436, 24.771], [0.806, 10.054, 23.314], [4.33, 4.808, 21.148], [7.989, 9.722, 21.189], [9.262, 2.1, 20.09], [1.292, 6.043, 19.44], [2.412, 4.468, 19.128], [7.807, 4.806, 23.304], [0.804, 6.24, 24.831], [4.378, 2.137, 20.33], [4.305, 0.997, 24.831], [6.052, 3.396, 22.817], [6.052, 8.643, 22.831], [0.892, 4.416, 21.175], [7.81, 4.861, 21.214], [0.806, 0.996, 24.832], [0.808, 3.434, 24.771], [3.966, 3.721, 16.862], [2.555, 7.387, 24.41], [3.099, 7.351, 19.599], [7.81, 6.24, 24.834], [9.555, 0.663, 23.023], [6.057, 0.668, 23.02], [9.41, 8.76, 19.356], [6.438, 3.314, 19.634], [5.192, 5.497, 18.354], [0.738, 10.065, 21.18], [9.556, 5.918, 23.016], [9.553, 8.64, 22.829], [4.305, 6.241, 24.83], [6.023, 5.238, 20.249], [7.804, 10.054, 23.316], [6.055, 2.144, 24.401], [0.805, 7.417, 20.882], [2.793, 3.34, 20.65], [6.401, 0.739, 19.951], [0.37, 0.428, 18.432], [2.556, 2.144, 24.4], [4.276, 9.58, 21.195], [2.554, 5.92, 23.015], [0.027, 7.051, 14.615], [4.62, 7.719, 13.495], [1.652, 2.592, 14.344], [7.805, 0.995, 24.836], [9.556, 7.386, 24.41], [0.805, 8.681, 24.786], [6.057, 7.389, 24.412], [1.624, 6.833, 17.649], [7.8, 8.68, 24.787], [6.895, 7.257, 20.341], [7.467, 6.988, 12.403], [5.509, 7.965, 16.403], [3.729, 6.141, 16.469], [6.566, 7.448, 14.096], [5.855, 9.312, 17.071], [8.626, 1.212, 14.402], [9.021, 2.162, 15.529], [5.305, 1.791, 18.01], [2.547, 9.915, 18.988], [7.279, 9.738, 17.221], [10.1, 5.662, 16.497], [5.229, 9.03, 18.522], [7.456, 9.091, 14.463], [4.946, 10.323, 16.353], [8.831, 1.306, 16.78], [9.214, 8.067, 16.487], [1.895, 4.465, 14.895], [8.208, 3.506, 15.55], [1.474, 6.13, 15.699], [4.698, 5.023, 16.968], [5.645, 1.983, 19.469], [9.394, 6.787, 15.687], [3.738, 2.62, 14.023], [2.457, 8.784, 16.209], [10.47, 2.634, 15.407], [2.575, 1.476, 17.57], [1.838, 0.794, 18.683]]}, "structure_after_r2SCAN": {"cell_angstrom": [10.5, 10.5, 30.0], "elements": "O Si O O O O Si O O O Si O O O Si O O Si O Si O Si O O O Si O Si Si O Si Si O O O O Si O O O O O Si O O O O O Si Si Si Si O O O O O O O O Si O O Si Si Si O O Si O Si O O Hf O Hf Hf Hf Hf O Hf O Hf Hf O O Hf O Hf O Hf O Hf O O Hf O O O Hf O Hf O O O O O O O O O O Hf O O O O O O O O O O O Hf Hf Hf O Hf O O Hf O O O O Hf O Hf O Hf O O O O O O Zr P O P O O O O O O O O O O O Zr P P P O O O O P", "tags": "010100001001101001000101011101000010001111011110110101011011111010010011112211221221121212112222111112212221122121222111122212211112121112222121111111111111111111111111111", "positions_angstrom": [[2.121, 7.28, 5.164], [6.432, 8.624, 9.867], [10.264, 1.556, 7.899], [5.871, 2.513, 12.219], [2.691, 8.242, 7.654], [8.355, 8.876, 6.719], [4.831, 10.38, 6.048], [0.05, 10.174, 5.938], [2.489, 0.789, 15.086], [6.27, 8.581, 8.287], [0.687, 0.964, 6.676], [3.455, 8.912, 11.284], [1.405, 2.455, 9.831], [10.127, 7.461, 5.535], [3.225, 8.167, 12.708], [0.096, 8.623, 7.951], [5.405, 4.219, 6.314], [5.092, 5.883, 10.075], [1.073, 3.748, 7.504], [0.381, 2.865, 8.658], [3.674, 9.359, 5.47], [8.914, 4.737, 10.386], [3.021, 3.514, 5.641], [8.106, 3.764, 11.426], [0.8, 4.905, 5.18], [6.712, 3.755, 15.071], [5.96, 2.375, 15.264], [4.318, 2.222, 12.541], [0.868, 6.426, 5.748], [5.681, 4.873, 11.186], [1.425, 3.586, 5.929], [3.498, 0.993, 8.271], [4.831, 1.484, 5.574], [4.603, 10.494, 7.64], [5.766, 9.957, 10.497], [6.742, 6.724, 6.557], [9.913, 8.779, 6.489], [4.023, 2.496, 7.873], [3.448, 0.629, 9.825], [1.396, 4.751, 11.072], [1.098, 2.551, 12.498], [7.781, 5.792, 9.801], [6.857, 8.356, 6.801], [3.503, 5.861, 10.215], [2.312, 6.855, 12.346], [9.727, 3.813, 9.356], [8.002, 8.396, 10.293], [1.055, 6.288, 7.367], [2.09, 6.201, 10.869], [8.225, 6.93, 10.974], [1.317, 7.613, 8.257], [1.806, 9.794, 14.987], [0.813, 2.128, 5.526], [2.254, 9.102, 13.598], [2.126, 0.716, 7.418], [4.184, 0.629, 12.319], [3.425, 3.037, 11.448], [6.137, 9.443, 5.805], [6.707, 4.46, 13.613], [1.351, 7.206, 9.821], [4.238, 10.274, 10.95], [9.611, 6.034, 11.201], [5.973, 4.948, 15.976], [5.452, 5.758, 6.927], [6.628, 3.926, 12.065], [3.242, 7.932, 6.136], [4.287, 6.706, 6.321], [5.599, 7.367, 10.438], [4.372, 2.923, 6.33], [5.309, 5.519, 8.534], [1.838, 3.204, 11.205], [0.227, 9.995, 15.103], [1.87, 1.641, 19.874], [9.193, 7.456, 20.594], [2.603, 3.34, 22.704], [4.353, 4.754, 23.19], [3.474, 7.869, 17.513], [9.531, 3.847, 20.604], [4.353, 10.001, 23.204], [6.107, 5.866, 22.91], [6.165, 9.183, 20.392], [9.602, 3.336, 22.708], [0.853, 4.751, 23.19], [2.415, 8.771, 20.646], [9.764, 5.701, 19.535], [2.603, 0.614, 22.908], [9.712, 0.096, 19.967], [4.352, 8.627, 24.676], [4.296, 1.692, 16.124], [7.849, 3.378, 24.663], [8.779, 9.992, 15.618], [8.031, 6.396, 15.054], [9.604, 2.085, 24.292], [2.602, 8.588, 22.72], [4.35, 3.382, 24.661], [0.854, 9.999, 23.204], [4.392, 4.764, 21.036], [8.04, 9.671, 21.082], [9.324, 2.054, 20.007], [1.329, 5.991, 19.32], [2.459, 4.42, 19.026], [7.855, 4.752, 23.194], [0.853, 6.186, 24.721], [4.435, 2.114, 20.171], [4.354, 0.943, 24.721], [6.1, 3.341, 22.706], [6.101, 8.589, 22.721], [0.935, 4.377, 21.064], [7.86, 4.831, 21.111], [0.854, 0.942, 24.722], [0.856, 3.38, 24.661], [3.959, 3.689, 16.743], [2.603, 7.333, 24.3], [3.118, 7.302, 19.479], [7.859, 6.185, 24.724], [9.603, 0.608, 22.913], [6.105, 0.614, 22.91], [9.468, 8.705, 19.236], [6.516, 3.281, 19.523], [5.177, 5.449, 18.26], [0.777, 10.012, 21.069], [9.604, 5.864, 22.906], [9.601, 8.585, 22.719], [4.353, 6.187, 24.72], [6.074, 5.197, 20.127], [7.852, 9.999, 23.206], [6.104, 2.09, 24.291], [0.842, 7.362, 20.778], [2.844, 3.299, 20.541], [6.453, 0.701, 19.827], [0.434, 0.394, 18.336], [2.604, 2.09, 24.29], [4.324, 9.522, 21.085], [2.602, 5.866, 22.905], [-0.026, 7.082, 14.465], [4.6, 7.76, 13.453], [1.639, 2.613, 14.344], [7.854, 0.94, 24.726], [9.605, 7.332, 24.3], [0.853, 8.627, 24.676], [6.105, 7.335, 24.301], [1.663, 6.774, 17.525], [7.848, 8.626, 24.677], [6.939, 7.212, 20.217], [7.441, 6.999, 12.38], [5.562, 7.933, 16.297], [3.76, 6.122, 16.349], [6.55, 7.516, 14.053], [5.868, 9.275, 16.991], [8.698, 1.309, 14.391], [9.068, 2.196, 15.576], [5.407, 1.788, 17.868], [2.594, 9.857, 18.879], [7.281, 9.725, 17.155], [10.121, 5.717, 16.367], [5.252, 8.964, 18.436], [7.439, 9.175, 14.386], [4.923, 10.265, 16.295], [8.826, 1.299, 16.789], [9.232, 8.11, 16.382], [1.891, 4.517, 14.765], [8.242, 3.532, 15.617], [1.475, 6.203, 15.523], [4.695, 4.989, 16.865], [5.715, 1.954, 19.333], [9.385, 6.829, 15.577], [3.737, 2.602, 14.016], [2.43, 8.714, 16.078], [10.524, 2.663, 15.524], [2.65, 1.45, 17.51], [1.9, 0.753, 18.601]]}, "run_times": ["melt and quench of 2 cells with the learned potential PET-MAD, 64 runs (171 atoms): 2,041 to 5,690 s each on 4 vCPUs (AMD EPYC, Intel Xeon).", "r²SCAN relaxation, 128 runs (171 atoms): 149 to 889 s each on 16 vCPUs (AMD EPYC, Intel Xeon).", "HSE06 single point, 4 runs (171 atoms): 454 to 640 s each on 16 vCPUs (AMD EPYC, Intel Xeon)."]}